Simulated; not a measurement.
{"formula": "MgHf2Al3", "space_group": "P6_3/mmc", "property": "plasma frequency and Fermi velocity", "method": {"name": "r²SCAN", "program": "The DFT code and BoltzTraP2 26.3.1", "known_error": "In our tests on 28 metals, its plasma frequencies missed the measured ones by 13% in the median and were mostly too high, most of all in the magnets Fe and FeSn, at 1.7 and 2.6 times the measured."}, "notes": ["BoltzTraP2 interpolated the bands from 198 irreducible k-points. The sums over the Fermi surface are at 300 K, without spin–orbit coupling. The plasma frequency is Drude's, unscreened. All electrons are taken to have one mean free path λ, which isn't calculated. Correlations that make electrons heavier are left out.", "These are the figures of the magnetic order that is given, and can change much with that order."], "caution": "The crystal's structure or ground state is in some doubt; see the notes after the results.", "structure": {"cell": {"a": 5.358, "c": 8.667}, "sites": [["Mg", "2a", 0, 0, 0], ["Hf", "4f", "1/3", "2/3", 0.0652], ["Al", "6h", 0.8271, 0.6542, 0.25]], "relaxed_in": "r²SCAN", "starting_structure": "a calculated one from the Alexandria database"}, "values": {"plasma_frequency_eV": 3.01, "rms_fermi_velocity_1e5_m_per_s": 3.52, "resistivity_times_mean_free_path_1e-16_ohm_m2": 21.2, "lowest_plasma_frequency_eV": 2.95, "highest_plasma_frequency_eV": 3.03, "resistivity_times_mean_free_path_along_best_axis_1e-16_ohm_m2": 20.9, "resistivity_times_mean_free_path_along_worst_axis_1e-16_ohm_m2": 21.8, "spin_polarisation_of_current_percent": -5}, "ground_state": {"method": "r²SCAN", "program": "dft", "energy_above_hull_meV_per_atom": 67, "magnetic_order": "ferromagnetic", "kind_of_order_is_decided_in_this_method": false}, "notes_on_the_results": {"notes": ["The plasma frequency is 3.03 eV in the ab plane and 2.95 along c, with a root mean square of 3.01.", "The resistivity times λ is 20.9 × 10⁻¹⁶ Ω m² in the ab plane and 21.8 along c, with a harmonic mean of 21.2.", "The mean plasma frequency is 2.07 eV for the majority spin and 2.18 eV for the minority spin, which add in squares. In these sums the two spins have 0.20 and 0.30 states per eV and atom, with root-mean-square velocities of 3.80 and 3.31 × 10⁵ m/s. With one relaxation time, the current's spin polarisation is 5%, in favour of the minority spin.", "The remaining notes are on the crystal's structure and ground state.", "The magnetic order is undecided, since the lowest states are too close to rank with confidence. DFT often gives a metal weak moments that the real one lacks, so this one's may not be real."]}, "run_times": {"this_property": ["r²SCAN single point with band energies, 5 runs (12 atoms, 486 k-points, spin-polarised): from 17 s (bands at 95 k-points) to 31 s (bands at 320 k-points) on 16 vCPUs (AMD EPYC), summing to 1.9 min.", "BoltzTraP2, band interpolation and Boltzmann transport, 3 runs (12 atoms, 14 bands): from 4 s (48 irreducible k-points) to 7 s (198 irreducible k-points) on 4 vCPUs (AMD EPYC), summing to 17 s.", "Together these used 32 vCPU-minutes."]}}